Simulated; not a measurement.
{"formula": "CaTa2O(P4O13)(P2O7)", "space_group": "C2/m", "property": "point defect", "of": {"defect": "Li on Ca's site"}, "method": {"name": "HSE06 supercell at one k-point, with the atoms held where r²SCAN left them after a search in PBEsol, and corrected for its size", "program": "VASP 6.6.1, with our DFT code for the band gap and the permittivities, and pydefect 0.10.1 for the correction", "known_error": "Only two deep acceptors' levels were checked, which were 0.06 and 0.13 eV deeper than measured; it binds localised holes less deeply than our study in r²SCAN, by up to 2 eV in the widest gaps."}, "notes": ["Charges from +1 to −1 were calculated, in a supercell of 120 atoms whose images lie 10.6 Å apart. There, at one mean-value k-point, away from Γ, VASP relaxed nine defect structures with PBEsol, and then, with r²SCAN, the best at each charge that the defect held. A relaxation stops, often at its first step in the second functional, once it is predicted to gain under 4 meV more in the first or 8 meV in the second, and that gain is counted. One that runs out of steps may have up to 50 meV left. The size correction (after Kumagai and Oba) uses a static permittivity of 6.7 to 7.9 by axis.", "Only the nearest neighbours are listed, so longer bonds may be left out.", "In such a compound of Ta, HSE06's gap may be too wide as well as too narrow, and the levels' depths err with it.", "The remaining notes are on the crystal's structure and ground state.", "In a wide-gap oxide of Ti, V, Nb, Ta, Mo or W, the gap in r²SCAN is typically 0 to 15% below the measured edge of absorption, by our tests."], "caution": "Some of these results are doubtful; see the notes after them.", "values": {"host_band_gap_eV": 4.82, "stable_charges": [0, -1], "further_charges_may_be_stable": true, "transition_levels": [{"charges": "0/-1", "above_valence_band_eV": 1.1, "below_conduction_band_eV": 3.72}]}, "structure": {"cell": {"a": 13.312, "b": 10.642, "c": 12.413, "beta": 96.08}, "sites": [["Ca", "4i", 0.2248, 0, 0.6334], ["Ta", "4g", 0, 0.2444, 0], ["Ta", "4i", 0.2867, 0, 0.3209], ["P", "4i", 0.1403, 0, 0.9088], ["P", "4i", 0.3434, 0, 0.043], ["P", "8j", 0.0597, 0.2644, 0.6027], ["P", "8j", 0.1108, 0.2399, 0.267], ["O", "4h", 0, 0.3321, 0.5], ["O", "4i", 0.1265, 0, 0.7896], ["O", "4i", 0.2595, 0, 0.9428], ["O", "4i", 0.2779, 0, 0.4601], ["O", "4i", 0.2974, 0, 0.1463], ["O", "8j", 0.0245, 0.1956, 0.3385], ["O", "8j", 0.0573, 0.2386, 0.1497], ["O", "8j", 0.0943, 0.3815, 0.9722], ["O", "8j", 0.0988, 0.1161, 0.9647], ["O", "8j", 0.1014, 0.3701, 0.6764], ["O", "8j", 0.1306, 0.1702, 0.5689], ["O", "8j", 0.1518, 0.364, 0.2991], ["O", "8j", 0.185, 0.1312, 0.2774]], "relaxed_in": "r²SCAN", "starting_structure": "a guess, made by putting other elements into another crystal's structure, and relaxing or resizing it with learned potentials"}, "ground_state": {"method": "r²SCAN", "program": "our DFT code", "energy_above_hull_meV_per_atom": 0, "magnetic_order": "none"}, "notes_on_the_results": {"notes": ["VASP then ran HSE06 on two of the defect's structures and on the perfect cell, with the atoms held. Those are the states that were stable in r²SCAN or might become so, and the hybrid hasn't tested any other charge. The valence-band top is the perfect cell's highest level, moved by r²SCAN's step from its k-point to the true top, and the gap of 4.8 eV is HSE06's by our DFT code. These values leave out spin–orbit coupling, which narrows the ground state's gap by 0.04 eV.", "As the Fermi level rises through the gap, the defect's charge goes from 0 to −1. (0/−1) lies 1.10 eV above the valence-band top and 3.72 eV below the conduction-band bottom. No positive state was found to be stable in the gap (but no starting structure put a second hole into the first one's distortion).", "Counting from the valence-band top, the study from r²SCAN's energies, in the same gap, has (0/−1) at 2.02 eV. That study's energy at a charge of 0 isn't plain r²SCAN's, whose self-interaction tends to spread a carrier. The trapped hole's energy is taken from its orbital, as calculated in the same structure without that carrier.", "At a charge of −1, it has 5 O at 2.07 to 2.22 Å, where Ca had 6 O at 2.28 to 2.45 Å (of which 1 O is now 2.82 Å away), and lies 0.3 Å off the site. At a charge of 0, with one unpaired electron and 73% of the atoms' spin on one O, it has 5 O at 2.01 to 2.36 Å, where Ca had 6 O at 2.28 to 2.45 Å (of which 1 O is now 2.82 Å away), and lies 0.3 Å off the site.", "At a charge of 0, HSE06 leaves a force of 0.8 eV/Å, net of any in the perfect cell, on an atom, so that state might gain up to some tenths of an eV by relaxing. With self-interaction taken out, the study in r²SCAN traps a hole 2.02 eV from the valence-band top, at a charge of 0. Methods can differ by half an eV or more on such a carrier, even on one structure."]}, "run_times": {"this_property": ["Our DFT code, r²SCAN single point (60 atoms, 16 k-points): 8 s on 16 vCPUs (AMD EPYC).", "Our DFT code, HSE06 single point with band energies (60 atoms, 9 k-points, bands at 1 k-point): 4.2 min on 32 vCPUs (Intel Xeon).", "Our DFT code, r²SCAN single point with band energies (60 atoms, 30 k-points, bands at 4 k-points): 17 s on 16 vCPUs (AMD EPYC).", "Our DFT code, r²SCAN DFPT Γ-point phonons, permittivity and Born charges with their ground state (60 atoms, 16 k-points, further k-points of its own for the field's response): 7.6 min on 16 vCPUs (Intel Xeon).", "pydefect, finite-size charge corrections, 17 runs: 2 to 3 s each on 4 vCPUs, summing to 39 s.", "Its runs, timed or not, include those on the perfect crystal, and the semilocal search for the defect's structures."]}}